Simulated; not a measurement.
{"formula": "Li2C2N8·2H2O", "space_group": "P-1", "property": "one free layer's structure and bands, and the energy to peel it off the crystal", "method": {"name": "r²SCAN+rVV10, with HSE06 for the gap that is marked so", "program": "dft", "known_error": "In our tests its exfoliation energies lay within the wide scatter of measurements for three crystals and 35% under the one measurement for a fourth, the gaps of 11 monolayers were on average a fifth narrower than tunnelling spectra give on a substrate (which itself narrows them), and the ionisation energies of three dichalcogenides were within 0.15 eV of the usual values on a substrate, so that with the narrow gaps their affinities came out 0.4 to 0.6 eV too large, while wide-gap BN's ionisation energy was 1.5 eV too small. Those tests were all without HSE06."}, "notes": ["The layers touch through hydrogen atoms and may be held by hydrogen bonds, which hold none of the crystals in our tests.", "Here k is in the reciprocal vectors of the layer's cell.", "The layer's values leave out spin–orbit coupling.", "The shortest contact between the crystal's layers is N–H.", "The layer was relaxed with about 14 Å of vacuum between its images, keeping its symmetry, and wasn't tested for distortions or unstable vibrations. Its cell is converged to about 0.3% by its stress, with any steps made between relaxations in fixed cells.", "The space group and the ground state are the bulk crystal's, as are the sizes of the errors in the later notes, though their warnings about the method hold for the layer too.", "The remaining notes are on the crystal's structure and ground state.", "The gap in r²SCAN+rVV10 is typically 20 to 30% too narrow, by our tests."], "caution": "Some of these results are doubtful; see the notes after them.", "structure": {"free_layer": {"layer_group_in_its_standard_setting": "p-1", "cell": {"a": 3.345, "b": 7.271, "gamma": 101.49}, "columns": ["element", "x", "y", "height_Å"], "atoms": [["Li", 0.9476, 0.6064, -1.583], ["Li", 0.0524, 0.3936, 1.583], ["C", 0.959, 0.0707, -0.459], ["C", 0.041, 0.9293, 0.459], ["O", 0.4885, 0.6988, -2.507], ["O", 0.5115, 0.3012, 2.507], ["N", 0.7913, 0.2024, -2.219], ["N", 0.8242, 0.0366, -1.714], ["N", 0.9002, 0.3305, -1.303], ["N", 0.0064, 0.2528, -0.174], ["N", 0.9936, 0.7472, 0.174], ["N", 0.0998, 0.6695, 1.303], ["N", 0.1758, 0.9634, 1.714], ["N", 0.2087, 0.7976, 2.219], ["H", 0.4816, 0.687, -3.464], ["H", 0.6113, 0.8374, -2.302], ["H", 0.3887, 0.1626, 2.302], ["H", 0.5184, 0.313, 3.464]], "relaxed_in": "r²SCAN+rVV10"}, "bulk_crystal": {"cell": {"a": 3.322, "b": 7.319, "c": 7.391, "alpha": 83.17, "beta": 87.87, "gamma": 80.76}, "sites": [["Li", "2i", 0.0634, 0.133, 0.2806], ["C", "2i", 0.0447, 0.5784, 0.4377], ["O", "2i", 0.4629, 0.7709, 0.8414], ["N", "2i", -0.0026, 0.7542, 0.4775], ["N", "2i", 0.1125, 0.8517, 0.3259], ["N", "2i", 0.1874, 0.5664, 0.2673], ["N", "2i", 0.2259, 0.7398, 0.2015], ["H", "2i", 0.4027, 0.7683, 0.9742], ["H", "2i", 0.4324, 0.3597, 0.1799]], "relaxed_in": "r²SCAN+rVV10", "starting_structure": "a calculated one from the Materials Cloud three-dimensional crystals database, as copied in the data set Massive Atomic Diversity"}}, "values": {"exfoliation_energy_meV_per_Å2": 43.2, "exfoliation_energy_meV_per_atom": 58, "layer_band_gap_eV": 4.58, "layer_gap_is_direct": false, "layer_least_direct_gap_eV": 4.7, "layer_valence_top_at": "a point near k = (0.21, −0.51)", "layer_conduction_bottom_at": "k = (0.5, −0.5)", "layer_band_gap_hse06_eV": 5.5, "layer_ionisation_energy_eV": 5.94, "layer_electron_affinity_eV": 1.35, "layer_magnetic_order": "none", "layer_thickness_between_outermost_nuclei_Å": 6.93, "layer_strain_when_freed_percent": {"least": -2.4, "greatest": 1.8}, "layer_spacing_in_the_crystal_Å": 7.34, "shortest_contact_between_layers_Å": 1.76}, "ground_state": {"method": "r²SCAN+rVV10", "program": "dft", "energy_above_hull_meV_per_atom": 181, "magnetic_order": "none"}, "notes_on_the_results": {"notes": ["Where the edges lie is less sure than the gap, since other valleys may come close.", "In HSE06, by the DFT code, at the same positions and without spin–orbit coupling, the layer's gap is 5.50 eV, indirect by 0.12 eV. The crystal's gap in HSE06 is 5.55 eV."]}, "run_times": {"this_property": ["r²SCAN+rVV10 single point, 11 runs (18 atoms): from 6 s to 10 s (both of those: 112 k-points) on 16 vCPUs (AMD EPYC), summing to 80 s.", "r²SCAN+rVV10 relaxation in a fixed cell, 9 runs (18 atoms): from 13 s (28 k-points, cell with vacuum, 8 steps) to 17 s (28 k-points, cell with vacuum, 5 steps) on 16 vCPUs (AMD EPYC), summing to 2.2 min.", "r²SCAN+rVV10 single point with band energies, 2 runs (18 atoms, 28 k-points, cell with vacuum): 9 s (bands at 31 k-points) and 19 s (bands at 94 k-points) on 16 vCPUs (AMD EPYC).", "HSE06 single point with band energies (18 atoms, 18 k-points, bands at 3 k-points, cell with vacuum): 15 s on 32 vCPUs (AMD EPYC).", "HSE06 single point with band energies (18 atoms, 32 k-points, bands at 5 k-points): 14 s on 16 vCPUs (AMD EPYC).", "Together these used 75 vCPU-minutes."]}}